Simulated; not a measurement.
{"formula": "Ba4Os6O18Cl", "space_group": "I23", "property": "magnetic ground state among collinear orders", "method": {"name": "r²SCAN", "program": "dft", "known_error": "On oxides and halides that come out as metals without a U in our tests, it told rightly whether a magnet has a net moment or is an antiferromagnet in 25 of 44, and gave moments to 32 of 38 that have no magnetic order. Its competing phases and elements may have used any of our builds. Put on one zero, their energies agreed within 0.13 meV per atom in nine of ten, but about one magnetic run in fifty ended in another state."}, "notes": ["The moments are spins alone, and a site's is that within a sphere whose radius is about 0.4 of its atom's shortest bond. That holds only a third to three quarters of a 4d or 5d ion's spin.", "A label such as O1 counts that element's sites, in the structure's order.", "The values with spin–orbit coupling rest on a further run, with no atom moved and the spins started along c. All the others leave it out.", "Without a U, r²SCAN can turn an insulating oxide or halide with moments into a metal.", "The magnetic orders were compared without spin–orbit coupling, which is strong on Os, and can change which is lowest.", "r²SCAN can give a metal moments that are too large, or that the real one lacks, and can choose the wrong order."], "caution": "Some of these results are doubtful; see the notes after them.", "structure": {"cell": {"a": 9.399}, "sites": [["Ba", "8c", 0.1852, 0.1852, 0.1852], ["Os", "12e", 0.1365, 0.5, 0], ["O", "12d", 0.3404, 0, 0], ["O", "24f", 0.0114, 0.2915, 0.6402], ["Cl", "2a", 0, 0, 0]], "relaxed_in": "r²SCAN", "starting_structure": "a calculated one from the Materials Project"}, "values": {"magnetic_order": "antiferromagnetic", "kind_of_order_is_decided_in_this_method": true, "net_moment_μB_per_formula_unit": 0.0, "site_moments_μB": {"Os": [0.59, -0.59], "O1": [0.07, -0.07], "O2": [0.04, -0.04]}, "with_spin_orbit": {"sizes_of_spin_moments_μB": {"Os": 0.53}}, "without_it_on_the_same_k_points": {"sizes_of_spin_moments_μB": {"Os": 0.58}}, "list_of_orders": [{"order": "the ground state's order (spins opposed in none of the Os–Os pairs at 2.51 Å, all at 3.65 Å and all at 6.98 Å)", "energy_meV_per_magnetic_atom": -30}, {"order": "spins opposed in 1/3 of the Os–Os pairs at 2.51 Å, 2/3 at 3.65 Å and 1/3 at 6.98 Å", "energy_meV_per_magnetic_atom": -9.3}, {"order": "spins opposed in none of the Os–Os pairs at 2.51 Å, 2/3 at 3.65 Å and none at 6.98 Å (0.4 μB on Os)", "energy_meV_per_magnetic_atom": -6.7}, {"order": "spins opposed in 1/3 of the Os–Os pairs at 2.51 Å, 1/3 at 3.65 Å and 1/3 at 6.98 Å (0.2 to 0.7 μB on Os)", "energy_meV_per_magnetic_atom": -3.9}, {"order": "parallel spins (0.3 μB on Os)", "energy_meV_per_magnetic_atom": 0}, {"order": "spins opposed in all of the Os–Os pairs at 2.51 Å, half at 3.65 Å and all at 6.98 Å", "energy_meV_per_magnetic_atom": 3.4}]}, "ground_state": {"method": "r²SCAN", "program": "dft", "energy_above_hull_meV_per_atom": 0}, "notes_on_the_results": {"notes": ["By their coarse meshes of k-points, the list's energies can be several meV off.", "Spins are parallel out to 2.57 Å, and opposed in all of the Os–Os pairs at 3.65 Å. The spins form (111) layers 1.2 to 1.5 Å apart, two up and two down.", "This is the lowest state found from ten collinear starts. The list's distances and energies, per Os, are from rougher runs with fewer k-points, on the structure relaxed from parallel spins. With the two compared states relaxed and with the full k-points, this state lies 39 meV per Os below parallel spins. The list leaves out further states, from −5.0 up."]}}